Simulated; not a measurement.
{"formula": "CrPd4Ag", "space_group": "Pmmm", "property": "magnetic moments under pressure", "method": {"name": "r²SCAN, from cells of slightly less and more volume with the shape and atoms relaxed, at 0 K", "program": "dft", "known_error": "In our tests of r²SCAN on three strongly magnetic metals, the net moment's fall with pressure was within 12% of the measured one in two of them, but three times too small in YFe₂, and in 29 crystals whose d ln m/d ln V was 1 or more, another meta-GGA found no magnetic order in half, and typically differed by a factor of two in the rest."}, "notes": ["The remaining notes are on the crystal's structure and ground state.", "r²SCAN puts the magnetic metals Cr, Fe and Co too low in energy beside many of their compounds, so one that has been made can seem unstable, most of all where that element is among its competing phases.", "r²SCAN can give a metal moments that are too large, or that the real one lacks, and can choose the wrong order."], "structure": {"cell": {"a": 2.796, "b": 3.887, "c": 8.372}, "sites": [["Cr", "1a", 0, 0, 0], ["Pd", "2q", 0, 0, 0.3251], ["Pd", "2t", 0.5, 0.5, 0.1602], ["Ag", "1h", 0.5, 0.5, 0.5]], "relaxed_in": "r²SCAN", "starting_structure": "a calculated one from the Alexandria database"}, "values": {"log_moment_slope_with_log_volume": 0.66, "hydrostatic_bulk_modulus_GPa": 154}, "ground_state": {"method": "r²SCAN", "program": "dft", "energy_above_hull_meV_per_atom": 32, "magnetic_order": "antiferromagnetic"}, "notes_on_the_results": {"notes": ["With 2% less and more volume (steps of 0.02 in ln V), and the shape and atoms relaxed, in the same magnetic order, the pressure changes by +3.26 and −2.92 GPa, which is a bulk modulus of 154 GPa. Each 1% of volume changes a by 0.35%, b by 0.32% and c by 0.34%.", "The integral of the spin density's size, which is 0.67 μB per atom, changes by −1.36% when squeezed and by +1.30% when stretched, so d ln m/d ln V is 0.66."]}, "run_times": {"this_property": ["r²SCAN relaxation in a fixed cell, 8 runs (12 atoms, 486 k-points, spin-polarised): from 20 s (2 steps) to 84 s (3 steps) on 16 vCPUs, summing to 5.7 min."]}}